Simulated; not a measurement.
{"fragment": "CHNH", "formula": "CH2N", "face": "tetragonal MoSi₂(112)", "about": "Part of a network of reactions for the thermal atomic layer deposition of MoSi2 on itself. The slab was cut from the crystal at rev-vdW-DF2's lattice (a = 3.215, c = 7.867 Å), and is 8.3 Å thick, with its lowest 57% of atoms held and Si outermost. In rev-vdW-DF2 it had the lowest surface energy of 19 endings of 9 low-index faces that aren't polar, each in its smallest cell, at chemical potentials midway between those of the film's equilibria with its two neighbouring solids. In rev-vdW-DF2's tests of this slab with Cl, CO and an adatom, a finer k-mesh than the energies' moved an energy of adsorption by up to 0.02 eV (1.8%), a wider cell (where the site was the same) by 0.03 eV (2.3%), and more held layers by 0.09 eV (7.4%), where the percentages are of those energies' mean size. Its outer atoms shift off their symmetric places, in patterns that lie within 0.02 eV a cell of one another. The film is taken to be this form of the crystal, though it may grow in another, or be amorphous.", "method": "Plane-wave PAW DFT. rev-vdW-DF2 made the structures and vibrations, from starts that learned potentials proposed, and r²SCAN+rVV10, optB88-vdW and RPBE are single points on those structures. optB88-vdW is close kin to rev-vdW-DF2, so their agreement shows little, and RPBE has no dispersion, so it binds large fragments too weakly. A star marks what is adsorbed. Each fragment is alone in its cell on a clean face, where a film that grows is crowded and rough. Energies are electronic, with no zero-point energy unless they say so. The slab is Mo24Si60, with its lowest 48 atoms held, in a cell of 1.24 nm² by 25 Å, with a dipole correction. Its k-mesh is 2×2 shifted for structures and 3×3 for energies, which are extrapolated from a Gaussian smearing of 0.2 eV. Each energy had a search for lower electronic states. rev-vdW-DF2's also tested for a magnet, and the other methods have spin only where it found one. Free molecules and solids were relaxed in rev-vdW-DF2 too, in cells and meshes of their own, and each method has one cutoff for them and the slab. Atoms count as bonded within 1.22 times the sum of their covalent radii plus 0.1 Å, and hollows of different stacking aren't told apart. Wavenumbers are with the slab held still, so by the reduced mass the stretch of a bond to one of its atoms is too low, by up to about half where that atom is much the lighter.", "search": "The learned potential PET-MAD relaxed 40 starts, which were made by docking it at random sites. It then tried 16 changes to the lowest. Another learned potential relaxed 96 more starts. DFT relaxed 5 of the proposed structures.", "known_errors": ["Against 9 binding energies of H, O and small molecules on Ru, Rh and Ir, derived from measurements, the mean absolute error was 0.33 eV (29% of the mean size) in rev-vdW-DF2, 0.49 (43%) in r²SCAN+rVV10, 0.33 (29%) in optB88-vdW and 0.29 (25%) in RPBE. In rev-vdW-DF2, all of them were too strong. RPBE's error is mostly that of NH₃ and two alkanes, which it binds too weakly or not at all. In rev-vdW-DF2, 7 differences between them of over 0.2 eV (0.61 on average) were 25% off, and 100% had the right sign. So rev-vdW-DF2 missed our pass mark (0.2 eV and 25%, with differences under 50% off and 85% right in sign). Trends between faces are barely tested. No measured case had a halogen, a precursor or a large ligand, or was on Mo or a compound.", "A random 75 early fragments were searched again, about three times as hard and from another seed. In rev-vdW-DF2 that found a state over 0.1 eV lower (3% of a mean formation energy) in 6 of them, by at most 0.8 eV. The larger ones among them had had about 50 to 65 starts on PET-MAD, where later ones have 112."], "formation_energy_eV": {"reaction": "CH4(g) + NH3(g) → CHNH* + 2.5 H2(g)", "rev-vdW-DF2": 1.48, "r²SCAN+rVV10": 1.66, "optB88-vdW": 1.45, "RPBE": 2.21, "range": "0.76 eV, 45% of their mean size (0.21 eV without RPBE)", "signs": "agree"}, "in_rev-vdW-DF2": {"bonded": "C to 1 Mo and 1 Si; N to 1 Si", "bonds_to_the_slab_Å": {"C1–Si(s)": [1.92], "C1–Mo(s)": [2.32], "N3–Si(s)": [1.74]}, "own_bonds_Å": {"C1–H2": 1.1, "C1–N3": 1.42, "N3–H4": 1.02}, "bader_charge_e": -1.52, "bader_charges_e": {"C1": -0.48, "H2": 0.03, "N3": -1.44, "H4": 0.37}, "work_function_eV": {"clean": 4.58, "with_it": 4.3}, "d_band_centre_of_the_bonded_atoms_when_clean_eV": -0.28, "largest_move_of_a_slab_atom_Å": 0.5, "poses_and_their_eV_above_it_on_the_structures_mesh": [["C to 1 Mo and 1 Si; N to 1 Si", 0.0], ["C to 1 Mo and 1 Si; N to 1 Si", 0.04], ["C to 2 Si; N to 1 Si", 0.05], ["C to 1 Si; N to 1 Si", 0.06]], "structure_Å": "C1 0.00 0.00 0.81; H2 -0.81 -0.26 1.51; N3 1.25 0.24 1.44; H4 1.29 0.86 2.25; Mo(s) 0.25 -1.27 -1.11; Si(s) -0.70 1.28 -0.45; Si(s) 2.36 0.11 0.10"}, "run_times": ["a search for a fragment's poses with the learned potential PET-MAD (88 atoms): 226 s on 16 vCPUs (AMD EPYC).", "relaxations with a learned potential, and not DFT (88 atoms): 11 s on one shared H100.", "rev-vdW-DF2 relaxation of a slab, 6 runs (84 to 88 atoms): 23 to 131 s each on 16 vCPUs (AMD EPYC).", "rev-vdW-DF2 single point on a slab, with a search for lower electronic states, 3 runs (84 to 88 atoms): 16 to 350 s each on 16 vCPUs (AMD EPYC).", "r²SCAN+rVV10 single point on a slab, with a search for lower electronic states, 2 runs (84 to 88 atoms): 92 to 127 s each on 16 vCPUs (AMD EPYC).", "optB88-vdW single point on a slab, with a search for lower electronic states, 2 runs (84 to 88 atoms): 29 to 64 s each on 16 vCPUs (AMD EPYC).", "RPBE single point on a slab, with a search for lower electronic states, 2 runs (84 to 88 atoms): 41 to 43 s each on 16 vCPUs (AMD EPYC).", "rev-vdW-DF2 force constants of an adsorbate by finite differences in the DFT code (88 atoms): 338 s on 16 vCPUs (AMD EPYC)."]}